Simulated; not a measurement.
{"formula": "CaPuO2I", "space_group": "P2_1/m", "property": "magnetic ordering temperature, exchange couplings and magnons", "method": {"name": "r²SCAN+U (U = 1 eV on Pu) fit to collinear orders' energies, with a classical Monte Carlo", "program": "The DFT code and UppASD 6.0.2", "known_error": "Our tests had too few crystals with such spins to give its error."}, "notes": ["The couplings are from the energies of collinear orders, with the relaxed crystal held. 14 runs were made, in cells of up to 20 atoms. The k-meshes have 24 to 48 points. The order's distortion, which is averaged out of the structure, is left out of these runs too. It lowers the calculated order, so the model can understate that order's stability and its ordering temperature.", "The Curie–Weiss temperature is much rougher than an ordering temperature, and can have the wrong sign where couplings compete.", "With the same couplings, quantum spins S would have mean-field and Curie–Weiss temperatures (S + 1)/S times as large as these classical ones.", "With a U the couplings and magnons may still be too strong. Classical spins order too low, which can hide that in the temperature.", "The remaining notes are on the crystal's structure and ground state.", "With spin–orbit coupling a gap in r²SCAN+U is usually too narrow, so it needn't be nearer the real one than the gap without.", "r²SCAN+U can choose the wrong magnetic order, or give one to a crystal that really has none."], "caution": "Some of these results are doubtful; see the notes after them.", "structure": {"cell": {"a": 7.1, "b": 4.243, "c": 7.977, "beta": 104.36}, "sites": [["Ca", "2e", 0.1318, 0.25, 0.4067], ["Pu", "2e", 0.1564, 0.25, 0.9052], ["O", "2e", 0.9736, 0.25, 0.1088], ["O", "2e", 0.9922, 0.25, 0.6352], ["I", "2e", 0.5327, 0.25, 0.263]], "relaxed_in": "r²SCAN+U (U = 1 eV on Pu)", "starting_structure": "a calculated one from the Open Quantum Materials Database"}, "values": {"neel_temperature_K": null}, "ground_state": {"method": "r²SCAN+U", "program": "dft", "energy_above_hull_meV_per_atom": 9, "magnetic_order": "antiferromagnetic"}, "notes_on_the_results": {"notes": ["Because of the f moments of Pu, none of the figures below is given as a value.", "They are fitted to E = −Σ J e·e over pairs of unit vectors, so a positive J favours parallel spins. There are 5 couplings, out to 7.1 Å, which take in those of longer bonds. Of the couplings, 2 are too small to tell from none, and taken as none. The fit has no separate term for one bond within that reach, at 7.03 Å, so its coupling is either missing or taken in by others. The fit misses the energies by 0.06 meV per spin, where those energies span 8.2 meV per spin. The spins are Pu 5.0 μB, by the orders' net moments. Spin–orbit coupling is left out, and the functional describes the f moments of Pu badly, so what follows may be far from the truth.", "The chief couplings in meV, each with the first atom's number of such neighbours and how their spins lie: Pu–Pu +2.80 (2 at 3.66 Å, parallel), +2.35 (2 at 4.24 Å, parallel), −0.60 (2 at 5.19 Å, opposed).", "All of one atom's couplings add up to: Pu +11.5 meV. In such a sum each counts as positive where it favours this order. In the model, parallel spins lie 1.2 meV per spin above this order, with the structure held.", "In the model this order is stable against every small turn, so no spiral, canting or other order lies lower.", "In a classical Monte Carlo (UppASD) it orders at 16 K, against 44 K in mean field. In one direction its order has next to no stiffness, since its layers or chains are hardly coupled or since couplings cancel, and a lone layer or chain of such spins never quite orders. So the Monte Carlo's figure is only an estimate: the temperature at which the order spreads across the finite sample that was simulated, or across one of its layers. Whether and where the real crystal orders would depend on its anisotropy and on quantum fluctuations, which are left out. The Curie–Weiss temperature is +35 K for these classical spins.", "Magnons, by UppASD's linear spin-wave theory without anisotropy: their band is 6.8 meV wide, and long waves travel at 0.72 km/s in the fastest direction. The long waves' speed in the slowest direction couldn't be settled.", "The remaining notes are on the crystal's structure and ground state.", "The ground state's moments on plutonium are the spins alone, without the orbital moments that spin–orbit coupling brings. The real moments on plutonium, and their order, may be quite different, or they may vanish.", "An order of the f orbitals shifts atoms by up to 0.03 Å, which is averaged out in the structure that is given."]}, "run_times": {"this_property": ["r²SCAN+U single point, 12 runs (spin-polarised): from 94 s (10 atoms, 48 k-points) to 13 min (20 atoms, 24 k-points) on 4 vCPUs, summing to 69 min.", "r²SCAN+U single point, 2 runs (20 atoms, 24 k-points, spin-polarised): 1.8 to 1.9 min each on 16 vCPUs (Intel Xeon).", "UppASD, classical Heisenberg Monte Carlo temperature scan with the model's ground state and spin waves (4 spins and 12 couplings per cell, supercells of some thousands of spins): 22 s on 16 vCPUs (AMD EPYC).", "Together these used 5.7 vCPU-hours."]}}